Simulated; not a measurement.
{"formula": "Eu2W3O12", "space_group": "C2/c", "property": "orbital make-up of the electronic states", "method": {"name": "r²SCAN, with Löwdin's projections of the states", "program": "our DFT code", "known_error": "In our tests on 61 crystals, our DFT code and VASP agreed within 0.05 eV on a centre and 1 point on a share nine times in ten, but another choice of orbitals often changes a share by 10 to 60% of itself, and typically moves a centre by 0.1 eV, or by 0.3 for an early metal's d and 0.7 for a metal's p."}, "notes": ["Our DFT code projects the states on free atoms' orbitals, made orthogonal by Löwdin's method, and our own script averages over energy, so counts and shares are approximate.", "A shell's centre is the mean energy of the middle 80% of its filled states, over all its element's atoms, and its marks are the means around their 10% and 90% points. Its count includes its share of the bonds, so a formally empty shell has one too.", "What a shell has below the lowest energy that is counted, as in the 2s bands of N, O and F, is left out, so its count can be short.", "Energies are from the valence-band top, and states are counted down to −12 eV. A shell may have gaps between its marks, so its centre is a mean and needn't be a level. Weight in a distant band can pull a mark far out, and the centre too.", "The shares of the highest filled and the lowest empty state are means over any states that are degenerate with them. Those within 0.3 eV can differ, since a flatter band nearby can outweigh that state.", "The rest of the states lies in shells that aren't named, such as most elements' outer s, or in no orbital, as between the atoms. Most metals' empty p shells aren't projected on, so their neighbours' counts and shares take in part of that weight.", "The d shell of Eu is wide enough to take in part of the neighbours' states, so its weight in the filled states can be too high.", "These states are calculated without spin–orbit coupling, which would split Eu 4f and W 5d.", "The remaining notes are on the crystal's structure and ground state.", "r²SCAN puts Eu's filled 4f levels too high, which narrows the gap of a compound of divalent Eu or closes it, and its volume can be 5% too small. It also binds trivalent Eu too weakly, by about 0.6 eV for each Eu atom beyond its usual error, in our test against measurement.", "Beside the open 4f shell of trivalent Ce, Eu or Yb, the gap in r²SCAN usually opens at the 4f levels, and was 4 to 8 times too narrow in our tests on five oxides.", "r²SCAN can choose the wrong magnetic order, or give one to a crystal that really has none."], "caution": "The crystal's structure or ground state is in some doubt; see the notes after the results.", "structure": {"cell": {"a": 7.68, "b": 11.411, "c": 11.499, "beta": 109.36}, "sites": [["Eu", "8f", 0.1642, 0.1234, 0.0926], ["W", "4e", 0, 0.8679, 0.25], ["W", "8f", 0.1458, 0.3926, 0.5542], ["O", "8f", 0.0552, 0.2833, 0.444], ["O", "8f", 0.0568, 0.4642, 0.9204], ["O", "8f", 0.1256, 0.2106, 0.8896], ["O", "8f", 0.1375, 0.0453, 0.456], ["O", "8f", 0.1675, 0.0424, 0.7209], ["O", "8f", 0.2262, 0.3183, 0.6986]], "relaxed_in": "r²SCAN", "starting_structure": "a measured one from the Crystallography Open Database"}, "values": {"filled_shells": {"Eu 5d": {"electrons_per_atom": 1.1, "centre_eV": -3.13, "lower_mark_eV": -4.7, "upper_mark_eV": -1.0}, "Eu 4f": {"electrons_per_atom": 6.1, "centre_eV": -0.86, "lower_mark_eV": -1.7, "upper_mark_eV": -0.2}, "W 5d": {"electrons_per_atom": 3.1, "centre_eV": -3.88, "lower_mark_eV": -4.8, "upper_mark_eV": -2.4}, "O 2p": {"electrons_per_atom": 4.8, "centre_eV": -2.22, "lower_mark_eV": -4.4, "upper_mark_eV": -0.5}}, "shares_within_0.3_eV_of_the_valence_band_top_percent": {"O 2p": 52, "Eu 4f": 45, "W 5d": 1, "Eu 5d": 1, "the rest": 2}, "shares_within_0.3_eV_of_the_conduction_band_bottom_percent": {"Eu 4f": 88, "O 2p": 9, "W 5d": 1, "Eu 5d": 1, "the rest": 2}, "shares_of_the_highest_filled_state_percent": {"O 2p": 58, "Eu 4f": 38, "Eu 5d": 1, "W 5d": 1, "the rest": 2}, "shares_of_the_lowest_empty_state_percent": {"Eu 4f": 91, "O 2p": 5, "W 5d": 1, "the rest": 2}, "other_spins_edge_below_the_valence_band_top_eV": 0.17, "other_spins_edge_above_the_conduction_band_bottom_eV": 3.56, "top_and_bottom_have_opposite_spins": false}, "ground_state": {"method": "r²SCAN", "program": "our DFT code", "energy_above_hull_meV_per_atom": 0, "magnetic_order": "ferromagnetic", "kind_of_order_is_decided_in_this_method": false}, "notes_on_the_results": {"notes": ["The remaining notes are on the crystal's structure and ground state.", "Its Eu has a moment of about 6 μB, which marks it as trivalent, or nearly so. The real trivalent ion has no moment in its ground state, since its orbital moment, which is left out here, cancels its spin. r²SCAN also puts its one empty majority-spin 4f level at or just above the Fermi level, which closes any real gap or makes it far too narrow.", "The magnetic order is undecided, since the lowest states are too close to rank with confidence."]}, "run_times": {"this_property": ["Our DFT code, r²SCAN single point with density of states (34 atoms, 75 k-points, 405-point k-mesh for the density of states, spin-polarised): 5.2 min on 16 vCPUs (AMD EPYC)."]}}